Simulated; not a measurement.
{"formula": "NiGeF6", "space_group": "P-31c", "property": "electronic permittivity and Born charges", "method": {"name": "HSE06 perturbation theory, with the ions held, on the structure from r²SCAN+U (U = 2.4 eV on Ni), in its magnetic order", "program": "dft", "known_error": "In our tests of HSE06 on 15 magnetic insulators, beside four in which it gave no value or didn't finish, the electronic permittivity was typically 6% from the measured one, and no crystal's mean error was much over 10%, except in two compounds of Eu, whose values were 20 and 51% too high."}, "notes": ["The indices and the reflectance, at normal incidence, hold well below the gap and above the vibrations, and the polarisability is by Clausius and Mossotti's relation. A single permittivity is a mean over directions, and the single index and the reflectance follow from the mean electronic permittivity. The principal indices are listed lowest first, and the birefringence is their spread.", "Tensors have x along a and y in the plane of a and b, and a Born tensor is that of the atom at its site's listed position, with a row for each direction of the field.", "The structure's stability wasn't tested in HSE06.", "The remaining notes are on the crystal's structure and ground state.", "In our tests on five chlorides and bromides, the gap in r²SCAN with a U was up to 1.5 eV too narrow. We have tested no fluoride, whose gap may be several eV too narrow.", "r²SCAN+U can choose the wrong magnetic order, or give one to a crystal that really has none."], "caution": "The crystal's structure or ground state is in some doubt; see the notes after the results.", "structure": {"cell": {"a": 4.785, "c": 8.95}, "sites": [["Ni", "2c", "1/3", "2/3", 0.25], ["Ge", "2b", 0, 0, 0], ["F", "12i", 0.011, 0.313, 0.1166]], "relaxed_in": "r²SCAN+U (U = 2.4 eV on Ni)", "starting_structure": "a calculated one from the Alexandria database"}, "values": {"electronic_permittivity": 2.27, "refractive_index": 1.51, "principal_refractive_indices": [1.5, 1.5, 1.516], "birefringence": 0.017, "reflectance_below_the_gap": 0.041, "electronic_polarisability_Å3_per_formula_unit": 6.29, "electronic_permittivity_tensor": [[2.25, 0, 0], [0, 2.25, 0], [0, 0, 2.3]], "born_charges_e": [{"site": "Ni", "mean": 2.3, "tensor": [[2.23, 0, 0], [0, 2.23, 0], [0, 0, 2.44]]}, {"site": "Ge", "mean": 3.86, "tensor": [[3.8, 0.34, 0], [-0.34, 3.8, 0], [0, 0, 3.97]]}, {"site": "F", "mean": -1.03, "tensor": [[-0.71, 0.04, 0.04], [0.09, -1.3, -0.5], [0.04, -0.5, -1.07]]}]}, "ground_state": {"method": "r²SCAN+U", "program": "dft", "energy_above_hull_meV_per_atom": 15, "magnetic_order": "antiferromagnetic"}, "notes_on_the_results": {"notes": ["The remaining notes are on the crystal's structure and ground state.", "The crystal lies 15 meV per atom above another structure of this formula, one built by analogy with a form of NiSnF₆, in space group R-3."]}, "run_times": {"this_property": ["HSE06 single point (16 atoms, 18 k-points, spin-polarised): 32 s on 16 vCPUs (Intel Xeon).", "HSE06 DFPT permittivity and Born charges with their ground state (16 atoms, 18 k-points, further k-points of its own for the field's response, spin-polarised): 4.1 min on 16 vCPUs (Intel Xeon).", "Together these used 74 vCPU-minutes."]}}